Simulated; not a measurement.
{"formula": "BaNdGaO4", "space_group": "P2_12_12_1", "property": "point defect", "of": {"defect": "K on Ba's site"}, "method": {"name": "DD-RSH-CAM supercell at one k-point, with the atoms held where r²SCAN left them after a search in PBEsol, and corrected for its size", "program": "VASP 6.6.1, with our DFT code for the band gap and the permittivities, and pydefect 0.10.1 for the correction", "known_error": "Four deep acceptors' levels were 0.4 to 1.2 eV deeper than measured."}, "notes": ["Charges from +1 to −1 were calculated, in a supercell of 112 atoms whose images lie 12.2 Å apart. There, at one mean-value k-point, away from Γ, VASP relaxed ten defect structures with PBEsol, and then, with r²SCAN, the best at each charge that the defect held. A relaxation stops, often at its first step in the second functional, once it is predicted to gain under 4 meV more in the first or 8 meV in the second, and that gain is counted. One that runs out of steps may have up to 50 meV left. The size correction (after Kumagai and Oba) uses a static permittivity of 17.2 to 19.2 by axis.", "This K has no valence electron left to give once the defect's charge is −1, so at +1 the further holes are on the host's atoms. Only the nearest neighbours are listed, so longer bonds may be left out.", "In our tests on nine oxides of Zn, Cd or main-group metals, DD-RSH-CAM's gap was always wider than the measured one, by 0.7 eV on average. So this gap may be too wide, and levels may lie nearer one edge or both than is given.", "The remaining notes are on the crystal's structure and ground state.", "Nd is calculated as trivalent, with its 4f electrons held in the core, so their moment and levels are left out. Its PAW file is pslibrary's, regenerated with an added f projector that was set by agreement with VASP.", "The gap in r²SCAN is usually too narrow, but the 4f levels that are left out, above all Pr's and Tb's, can really lie inside a wide gap, and make the real one narrower still."], "caution": "Some of these results are doubtful; see the notes after them.", "values": {"host_band_gap_eV": 6.75, "stable_charges": [1, -1], "transition_levels": [{"charges": "+1/-1", "above_valence_band_eV": 1.72, "below_conduction_band_eV": 5.03}]}, "structure": {"cell": {"a": 5.861, "b": 7.113, "c": 9.942}, "sites": [["Ba", "4a", 0.0058, 0.0797, 0.4211], ["Nd", "4a", 0.0136, 0.2476, 0.7996], ["Ga", "4a", 0.0134, 0.5347, 0.4172], ["O", "4a", 0.0009, 0.9017, 0.9227], ["O", "4a", 0.1648, 0.7504, 0.4707], ["O", "4a", 0.2436, 0.4469, 0.3036], ["O", "4a", 0.2445, 0.9859, 0.183]], "relaxed_in": "r²SCAN", "starting_structure": "a measured one from the Crystallography Open Database"}, "ground_state": {"method": "r²SCAN", "program": "our DFT code", "energy_above_hull_meV_per_atom": 0, "magnetic_order_without_4f_moments": "none"}, "notes_on_the_results": {"notes": ["VASP then ran DD-RSH-CAM on three of the defect's structures and on the perfect cell, with the atoms held. Those are the states that were stable in r²SCAN or might become so, and the hybrid hasn't tested any other charge. The valence-band top is the perfect cell's highest level, moved by r²SCAN's step from its k-point to the true top, and the gap of 6.7 eV is DD-RSH-CAM's by our DFT code. The 4f electrons of Nd are held in the core, so any band edge, level or trapping that they would bring is left out. DD-RSH-CAM's share of exact exchange falls from 100% at short range to 25% at long range, which is the inverse of the crystal's electronic permittivity, and is half way between at 0.3 Å.", "As the Fermi level rises through the gap, the defect's charge goes from +1 to −1. (+1/−1) lies 1.72 eV above the valence-band top and 5.03 eV below the conduction-band bottom. It takes more than one electron at once (negative U), and there the charge 0 lies 0.10 eV higher.", "Counting from the valence-band top, the study from r²SCAN's energies, in HSE06's gap of 5.5 eV, has (+1/0) unsettled at 0.34 eV; (0/−1) at 0.91 eV. That puts (0/−1) 4.57 eV below HSE06's conduction-band bottom. That study's energy at a charge of 0 isn't plain r²SCAN's, whose self-interaction tends to spread a carrier. The trapped hole's energy is taken from its orbital, as calculated in the same structure without that carrier.", "At a charge of −1, it has 9 O at 2.65 to 3.21 Å and 1 Ga at 3.19 Å, where Ba had 9 O at 2.57 to 3.18 Å and 1 Ga at 3.24 Å. At a charge of +1, it has 11 O at 2.73 to 3.33 Å and 3 Ga at 3.18 to 3.31 Å, where Ba had 11 O at 2.57 to 3.40 Å and 3 Ga at 3.24 to 3.40 Å, and one O atom has moved 1.0 Å off its site, and two O have formed a bond of 1.56 Å.", "At a charge of +1, DD-RSH-CAM leaves a force of 1.9 eV/Å, net of any in the perfect cell, on an atom, so that state might gain up to some tenths of an eV by relaxing. With self-interaction taken out, the study in r²SCAN traps a hole 0.91 eV from the valence-band top, at a charge of 0. Methods can differ by half an eV or more on such a carrier, even on one structure."]}, "run_times": {"this_property": ["Our DFT code, r²SCAN DFPT permittivity and Born charges with their ground state (28 atoms, 24 k-points, 96-point k-mesh for the field's response in a reduced basis): 2.1 min on 16 vCPUs (AMD EPYC).", "Our DFT code, RPA@r²SCAN dielectric matrix at one q-point with its ground state (28 atoms, 2 k-points, 1,729 empty bands, 150 eV screening cutoff): 2.1 min on 16 vCPUs (Intel Xeon).", "Our DFT code, DD-RSH-CAM single point (28 atoms, 18 k-points): 97 s on 16 vCPUs (AMD EPYC).", "Our DFT code, DD-RSH-CAM's screened stand-in single point with band energies (28 atoms, 18 k-points, bands at 2 k-points): 2.5 min on 16 vCPUs (AMD EPYC).", "Our DFT code, r²SCAN single point (28 atoms, 24 k-points): 18 s on 4 vCPUs (AMD EPYC).", "Our DFT code, HSE06 single point with band energies (28 atoms, 18 k-points, bands at 2 k-points): 4.8 min on 16 vCPUs (Intel Xeon).", "Our DFT code, r²SCAN single point with band energies (28 atoms, 60 k-points, bands at 4 k-points): 39 s on 4 vCPUs (AMD EPYC).", "Our DFT code, r²SCAN DFPT Γ-point phonons, permittivity and Born charges with their ground state (28 atoms, 24 k-points, 96-point k-mesh for the field's response in a reduced basis): 17 min on 16 vCPUs (AMD EPYC).", "pydefect, finite-size charge corrections, 22 runs: 2 to 5 s each on 4 vCPUs, summing to 70 s.", "Its runs, timed or not, include those on the perfect crystal, and the semilocal search for the defect's structures."]}}